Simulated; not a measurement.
{"formula": "La8ZnSi2", "space_group": "C2/m", "property": "electric field gradients and quadrupole couplings", "method": {"name": "r²SCAN", "program": "dft", "known_error": "In our tests on 74 crystals, none a known magnet or with a U, 83 quadrupole couplings lay typically 10% from the measured ones, but small ones can be far off, and in four salts with nearly degenerate d orbitals Fe's Mössbauer splittings were mostly 1.6 to 3 times too large."}, "notes": ["The gradients are for atoms at rest. Vzz is the tensor's principal value of largest size. A coupling is the size of eQVzz/h, for the isotope's tabulated quadrupole moment Q (Stone, IAEA, INDC(NDS)-0833, 2021). A site's number counts its element's sites in the structure's order.", "The gradients are those of the magnetic state, whose order, uneven filling of the orbitals or slight distortion can give a site a gradient or an asymmetry that the structure's symmetry forbids. Where it makes a site's atoms differ, the largest is given. An NQR line leaves out the hyperfine field of that order, which would split it."], "caution": "Some of these results are doubtful; see the notes after them.", "values": {"sites": {"La1": {"Vzz_1e21_V_per_m2": -3.97, "asymmetry": 0.82, "Vzz_axis": "towards a neighbouring Zn", "isotope": "139La", "quadrupole_coupling_size_MHz": 19.8, "highest_NQR_line_MHz": 3.93}, "La2": {"Vzz_1e21_V_per_m2": -6.17, "asymmetry": 0.0, "Vzz_axis": "at 38° to its shortest bond (to Si)", "isotope": "139La", "quadrupole_coupling_size_MHz": 30.7, "highest_NQR_line_MHz": 6.59}, "La3": {"Vzz_1e21_V_per_m2": 8.91, "asymmetry": 0.8, "Vzz_axis": "at 48° to its shortest bond (to Si)", "isotope": "139La", "quadrupole_coupling_size_MHz": 44.4, "highest_NQR_line_MHz": 8.87}, "La4": {"Vzz_1e21_V_per_m2": -16.4, "asymmetry": 0.34, "Vzz_axis": "at 57° to its shortest bond (to Zn)", "isotope": "139La", "quadrupole_coupling_size_MHz": 81.6, "highest_NQR_line_MHz": 17.3}, "Zn": {"Vzz_1e21_V_per_m2": -2.62, "asymmetry": 0.24, "isotope": "67Zn", "quadrupole_coupling_size_MHz": 7.72, "highest_NQR_line_MHz": 2.29}, "Si": {"Vzz_1e21_V_per_m2": 0.95, "asymmetry": 0.89}}}, "structure": {"cell": {"a": 18.722, "b": 4.92, "c": 7.602, "beta": 109.69}, "sites": [["La", "4i", 0.0878, 0, 0.4614], ["La", "4i", 0.1648, 0, 0.9636], ["La", "4i", 0.2918, 0, 0.6851], ["La", "4i", 0.4848, 0, 0.2342], ["Zn", "2a", 0, 0, 0], ["Si", "4i", 0.3222, 0, 0.2979]], "relaxed_in": "r²SCAN", "starting_structure": "a calculated one from the Alexandria database"}, "ground_state": {"method": "r²SCAN", "program": "dft", "energy_above_hull_meV_per_atom": 53, "magnetic_order": "ferromagnetic", "kind_of_order_is_decided_in_this_method": false}, "notes_on_the_results": {"notes": ["At Zn and Si, a coarser mesh of k-points may change the gradient by up to a quarter, or by 0.04 × 10²¹ V/m² where it is small.", "Where the asymmetry is near 1, Vzz's sign and axis say little.", "The remaining notes are on the crystal's structure and ground state.", "The magnetic order is undecided, since the lowest states are too close to rank with confidence. DFT often gives a metal weak moments that the real one lacks, so this one's may not be real."]}, "run_times": {"this_property": ["r²SCAN single point with electric field gradients, 2 runs (11 atoms, spin-polarised): 90 s (336 k-points) and 2.6 min (588 k-points) on 16 vCPUs (AMD EPYC)."]}}